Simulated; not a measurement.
{"formula": "Mg2V2O7", "space_group": "P2_1/c", "property": "orbital make-up of the electronic states", "method": {"name": "r²SCAN, with Löwdin's projections of the states", "program": "our DFT code", "known_error": "In our tests on 61 crystals, our DFT code and VASP agreed within 0.05 eV on a centre and 1 point on a share nine times in ten, but another choice of orbitals often changes a share by 10 to 60% of itself, and typically moves a centre by 0.1 eV, or by 0.3 for an early metal's d and 0.7 for a metal's p."}, "notes": ["Our DFT code projects the states on free atoms' orbitals, made orthogonal by Löwdin's method, and our own script averages over energy, so counts and shares are approximate.", "A shell's centre is the mean energy of the middle 80% of its filled states, over all its element's atoms, and its marks are the means around their 10% and 90% points. Its count includes its share of the bonds, so a formally empty shell has one too.", "What a shell has below the lowest energy that is counted, as in the 2s bands of N, O and F, is left out, so its count can be short.", "Energies are from the valence-band top, and states are counted down to −12 eV. A shell may have gaps between its marks, so its centre is a mean and needn't be a level. Weight in a distant band can pull a mark far out, and the centre too.", "The shares of the highest filled and the lowest empty state are means over any states that are degenerate with them. Those within 0.3 eV can differ, since a flatter band nearby can outweigh that state.", "The rest of the states lies in shells that aren't named, such as most elements' outer s, or in no orbital, as between the atoms. Most metals' empty p shells aren't projected on, so their neighbours' counts and shares take in part of that weight.", "The remaining notes are on the crystal's structure and ground state.", "In our tests on thirteen oxides of pentavalent V, the gap in r²SCAN was from 13% narrower than the measured one to 30% wider, and more often wider."], "values": {"filled_shells": {"V 3d": {"electrons_per_atom": 2.9, "centre_eV": -3.12, "lower_mark_eV": -4.2, "upper_mark_eV": -1.6}, "O 2p": {"electrons_per_atom": 4.9, "centre_eV": -2.14, "lower_mark_eV": -4.0, "upper_mark_eV": -0.4}}, "shares_within_0.3_eV_of_the_valence_band_top_percent": {"O 2p": 97, "V 3d": 2, "the rest": 1}, "shares_within_0.3_eV_of_the_conduction_band_bottom_percent": {"V 3d": 71, "O 2p": 25, "the rest": 4}, "shares_of_the_highest_filled_state_percent": {"O 2p": 97, "V 3d": 2, "the rest": 1}, "shares_of_the_lowest_empty_state_percent": {"V 3d": 73, "O 2p": 22, "the rest": 4}}, "structure": {"cell": {"a": 6.601, "b": 8.387, "c": 9.456, "beta": 100.71}, "sites": [["Mg", "4e", 0.1468, 0.1215, 0.4638], ["Mg", "4e", 0.3076, 0.1105, 0.181], ["V", "4e", 0.1931, 0.0201, 0.8143], ["V", "4e", 0.3595, 0.7419, 0.0308], ["O", "4e", 0.0287, 0.0782, 0.2472], ["O", "4e", 0.149, 0.6216, 0.9956], ["O", "4e", 0.1717, 0.131, 0.9598], ["O", "4e", 0.252, 0.1406, 0.6845], ["O", "4e", 0.3225, 0.6278, 0.6522], ["O", "4e", 0.3919, 0.6296, 0.3769], ["O", "4e", 0.4295, 0.1307, 0.399]], "relaxed_in": "r²SCAN", "starting_structure": "a measured one from the Crystallography Open Database"}, "ground_state": {"method": "r²SCAN", "program": "our DFT code", "energy_above_hull_meV_per_atom": 0, "magnetic_order": "none"}, "run_times": {"this_property": ["Our DFT code, r²SCAN single point with density of states (44 atoms, 36 k-points, 378-point k-mesh for the density of states): 84 s on 16 vCPUs (AMD EPYC)."]}}